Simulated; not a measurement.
{"formula": "KTlCrO4", "space_group": "Cmcm", "property": "refractive index and optical absorption", "method": {"name": "r²SCAN by independent particles, moved to HSE06's gap, without excitons, local fields, phonons or spin–orbit coupling", "program": "dft", "known_error": "In our tests on 54 crystals with direct gaps over 1.2 eV, it missed the refractive index measured below the gap by 3% on average, while Abbe numbers were about a quarter too high, and absorption near the edge was often only half the measured."}, "notes": ["If p, d or f levels of Tl form a band edge, spin–orbit coupling mixes them, which can shrink the spread between polarisations.", "The chromate ion also absorbs light below this gap, by an excitation within the ion, so the gap is no edge of absorption. The onsets and the Abbe number are then too high, and the index too low.", "The onsets share the error of HSE06's gap. We have no test on chromates, and in our tests on 35 oxides of other early transition metals with wide gaps, HSE06 lay 1.0 eV above the measured edge of absorption on average.", "Coordinates of k are in the reciprocal axes of the conventional cell.", "The remaining notes are on the crystal's structure and ground state.", "The gap in r²SCAN is typically 20 to 30% too narrow, by our tests."], "structure": {"cell": {"a": 6.254, "b": 10.216, "c": 8.075}, "sites": [["K", "4c", 0, 0.3094, 0.25], ["Tl", "4a", 0, 0, 0], ["Cr", "4c", 0, 0.6451, 0.25], ["O", "8f", 0, 0.2623, 0.5845], ["O", "8g", 0.2148, 0.5508, 0.25]], "relaxed_in": "r²SCAN", "starting_structure": "a calculated one from the Alexandria database"}, "values": {"refractive_index_at_long_wavelengths": 2.07, "electronic_permittivity": 4.29, "refractive_index_at_589_nm": 2.21, "refractive_index_at_589_nm_by_polarisation": {"along a": 2.26, "along b": 2.2, "along c": 2.16}, "birefringence_at_long_wavelengths": 0.052, "birefringence_at_589_nm": 0.098, "abbe_number": 8.2, "onset_of_direct_absorption_at_1_per_μm_eV": 2.85, "onset_above_band_gap_eV": 0.03, "onset_of_direct_absorption_at_10_per_μm_eV": 3.19, "direct_absorption_at_589_nm_per_μm": 0, "efficiency_of_an_ideal_solar_cell_0.5_μm_thick_by_direct_absorption_percent": 6.2}, "ground_state": {"method": "r²SCAN", "program": "dft", "energy_above_hull_meV_per_atom": 31, "magnetic_order": "none"}, "notes_on_the_results": {"notes": ["Every transition is moved up by 0.72 eV, which makes the least direct gap 2.85 eV, as in HSE06. The band gap in HSE06 is 2.82 eV, and without phonons nothing is absorbed between the two.", "The transition across r²SCAN's least direct gap, at the zone-boundary point k = (0, 1, 0), is allowed: its Kane energy 2|p|²/m is 1.13 eV, as a mean over polarisations (3.4 along a, 0.00 along b and 0.00 along c).", "Some polarisation reaches 1 per μm at 2.85 eV, and at 3.12 eV all of them do, a spread of 0.27 eV. By axis, it is first reached at 2.85 eV along a, 3.12 eV along b and 2.90 eV along c.", "Up to 10 eV, the mean ε₂, smoothed by 0.1 eV, has 6 peaks, of which the lowest in energy and the most prominent are 2.9 at 3.4 eV, 4.7 at 4.5 eV, 4.4 at 5.8 eV and 6.7 at 7.6 eV.", "Sunlight (AM1.5G) offers 2.9 mA/cm² above the band gap of 2.82 eV, of which a film 500 nm thick on a mirror, with no reflection at its front, absorbs 2.7. With only the radiative loss of a perfect absorber with that gap, a film's efficiency would be 6.2%."]}, "run_times": {"this_property": ["HSE06 single point with band energies (14 atoms, 48 k-points, bands at 3 k-points): 26 s on 16 vCPUs (Intel Xeon).", "r²SCAN single point with independent-particle optics (14 atoms, 60 k-points, 30-point k-mesh for the optics, 122 bands, k·p interpolation between the k-points): 80 s on 4 vCPUs (Intel Xeon).", "r²SCAN single point with independent-particle optics (14 atoms, 60 k-points, 1 k-point for the optics, 33 empty bands): 21 s on 4 vCPUs (Intel Xeon).", "Together these used 14 vCPU-minutes."]}}